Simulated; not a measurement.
{"formula": "GeSiS4", "space_group": "I-4", "property": "point defect", "of": {"defect": "S on Ge's site"}, "method": {"name": "r²SCAN supercell at one k-point, searched from several starting structures in PBEsol, corrected for its size, and set against HSE06's band edges", "program": "VASP 6.6.1, with our DFT code for the band edges and the permittivity, and pydefect 0.10.1 for the correction", "known_error": "This sort of defect wasn't checked systematically, but donors' levels deeper than 0.1 eV were 0.4 eV from measured ones on average, and anion vacancies' 0.6 eV; formation energies were 0.5 eV off for Schottky and Frenkel pairs, nearly all in halides, and a like calculation of neutral oxygen vacancies was 0.8 eV off."}, "notes": ["Charges from +2 to −2 were calculated, in a supercell of 48 atoms whose images lie 11.2 Å apart. There, at one mean-value k-point, away from Γ, VASP relaxed 16 defect structures with PBEsol, and then, with r²SCAN, the best at each charge that the defect held. A relaxation stops, often at its first step in the second functional, once it is predicted to gain under 4 meV more in the first or 8 meV in the second, and that gain is counted. One that runs out of steps may have up to 50 meV left. The size correction (after Kumagai and Oba) uses a static permittivity of 7.2 to 8.6 by axis.", "The remaining notes are on the crystal's structure and ground state.", "The gap in r²SCAN is typically 20 to 30% too narrow, by our tests."], "caution": "Some of these results are doubtful; see the notes after them.", "structure": {"cell": {"a": 5.616, "c": 8.853}, "sites": [["Ge", "2a", 0, 0, 0], ["Si", "2c", 0, 0.5, 0.25], ["S", "8g", 0.223, 0.2591, 0.1288]], "relaxed_in": "r²SCAN", "starting_structure": "a calculated one from the Alexandria database"}, "values": {"host_band_gap_eV": 3.58, "stable_charges": [2, 1, 0, -1, -2], "transition_levels": [{"charges": "+2/+1", "above_valence_band_eV": 0.53, "below_conduction_band_eV": 3.05}, {"charges": "+1/0", "above_valence_band_eV": 1.21, "below_conduction_band_eV": 2.37}, {"charges": "0/-1", "above_valence_band_eV": 2.21, "below_conduction_band_eV": 1.37}, {"charges": "-1/-2", "above_valence_band_eV": 2.69, "below_conduction_band_eV": 0.89}], "formation_energy_with_fermi_level_at_valence_band_top_eV": {"+2": 0.72, "+1": 1.25, "0": 2.46, "-1": 4.68, "-2": 7.37}, "formation_energy_with_fermi_level_in_mid_gap_eV": 2.46, "growth_for_these_energies": {"favours_the_defect": "most", "chemical_potentials_from_elements_at_0_K_eV": {"S": 0.0, "Ge": -1.21}, "in_equilibrium_with": ["the phases into which the crystal would decompose, in its place", "elemental S", "solid SiS₂ from the Materials Project"]}, "opposite_growth": {"chemical_potentials_from_elements_at_0_K_eV": {"S": -0.6, "Ge": 0.0}, "in_equilibrium_with": ["the phases into which the crystal would decompose, in its place", "elemental Ge", "solid SiS₂ from the Materials Project"], "adds_to_formation_energy_eV": 1.81}, "unpaired_electrons": {"+2": 0, "+1": 1, "0": 0, "-1": 1, "-2": 0}, "capture_of_a_carrier": {"charge_before": -1, "captures": "hole", "zero_phonon_line_eV": 2.21, "relaxation_energy_eV": 0.81, "mean_phonon_energy_meV": 24, "huang_rhys_factor": 33.3, "classical_barrier_to_nonradiative_capture_eV": 0.61, "emission_peak_if_radiative_eV": 1.4, "emission_width_at_300_K_eV": 0.5}}, "ground_state": {"method": "r²SCAN", "program": "our DFT code", "energy_above_hull_meV_per_atom": 9, "magnetic_order": "none"}, "notes_on_the_results": {"notes": ["Aligned by the mean electrostatic potential, HSE06's valence-band top lies 0.46 eV below r²SCAN's, and its conduction-band bottom 0.30 eV above r²SCAN's, whose gap is 2.82 eV with the supercell's settings. Unless it is said below, a deep level stays put while those edges move, so its depth changes by that edge's shift.", "At a charge of +2, it has 4 S at 2.08 Å, where Ge had 4 S at 2.23 Å. At a charge of +1, with one unpaired electron and 58% of the atoms' spin on one S, it has 3 S at 2.08 to 2.12 Å, where Ge had 4 S at 2.23 Å (of which 1 S is now 2.64 Å away). At a charge of 0, it has 3 S at 2.10 to 2.21 Å, where Ge had 4 S at 2.23 Å (of which 1 S is now 2.71 Å away), and lies 0.3 Å off the site. At a charge of −1, with one unpaired electron and 82% of the atoms' spin on two S, it has 2 S at 2.14 Å, where Ge had 4 S at 2.23 Å (of which 2 S are now 2.72 to 2.78 Å away), and lies 0.5 Å off the site. At a charge of −2, it has 2 S at 2.05 to 2.13 Å, where Ge had 4 S at 2.23 Å (of which 2 S are now 2.83 to 3.33 Å away), and lies 1.0 Å off the site.", "These energies put the crystal 9 meV per atom above its competing phases of other formulas, which is within the functional's error, so it is taken as level with them, which narrows the chemical potentials' range or fixes them.", "At a charge of −1 the defect can capture a hole from the valence-band top, which frees 2.21 eV. The atoms then move, by 4.2 amu^½ Å in mass-weighted distance, and give 0.81 eV to phonons, so the emission peaks at 1.40 eV. Of that relaxation, 0.11 eV is the correction for the cell's size, mostly for the ions' polarisation beyond it. The motion and its forces are only those within the cell. By the forces that set off that motion, the phonons' mean energy is 24 meV, and so the Huang–Rhys factor is 33. That makes the band 0.33 eV wide at half its height in the cold, and 0.50 eV at 300 K. The two states' parabolas cross 0.61 eV up, which is the classical barrier to capture without light. Any error in HSE06's gap passes into these energies. Stiff modes rule the phonons' mean energy, so the Huang–Rhys factor is a lower bound. In our tests in GaN, this method's emission peaks were 0.15 to 0.9 eV too low.", "Only the nearest neighbours are listed, so longer bonds may be left out. HSE06 often makes so wide a gap too narrow, by a few tenths of an eV or, in the widest, by over 2 eV, so levels may lie further from one edge or both than is given, and one just inside the true gap may be missed. The edges' error also passes into the formation energies of charged states, and of those with a shallow or localised carrier."]}, "run_times": {"this_property": ["Our DFT code, r²SCAN single point (6 atoms, 4×4×4 k-mesh): 13 s on 4 vCPUs (AMD EPYC 7571).", "Our DFT code, HSE06 single point with band energies (6 atoms, 4×4×4 k-mesh, bands at 2 k-points): 17 s on 16 vCPUs (AMD EPYC).", "Our DFT code, r²SCAN single point with band energies (6 atoms, 5×5×5 k-mesh, bands at 4 k-points): 7 s on 4 vCPUs (AMD EPYC).", "Our DFT code, r²SCAN DFPT Γ-point phonons, permittivity and Born charges with their ground state (6 atoms, 4×4×4 k-mesh, further k-points of its own for the field's response): 29 s on 4 vCPUs (Intel Xeon Platinum 8488C).", "pydefect, finite-size charge corrections, 16 runs: 2 s each on 4 vCPUs, summing to 32 s.", "Its runs, timed or not, include those on the perfect crystal, and any on an element, but not those behind its hull of competing phases."]}}